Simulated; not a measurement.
{"formula": "NaTlPuF6", "space_group": "P-31c", "property": "magnetic ordering temperature, exchange couplings and magnons", "method": {"name": "r²SCAN+U (U = 1 eV on Pu) fit to collinear orders' energies, with a classical Monte Carlo", "program": "The DFT code and UppASD 6.0.2", "known_error": "Our tests had too few crystals with such spins to give its error."}, "notes": ["These values belong to the calculated collinear order, which may well not be the real one, and another order would have others.", "The couplings are from the energies of collinear orders, with the relaxed crystal held. 10 runs were made, in cells of up to 36 atoms. The k-meshes have 15 to 32 points. The order's distortion, which is averaged out of the structure, is left out of these runs too. It lowers the calculated order, so the model can understate that order's stability and its ordering temperature.", "The remaining notes are on the crystal's structure and ground state.", "An order of f orbitals can distort a crystal far more here than it really does.", "With spin–orbit coupling a gap in r²SCAN+U is usually too narrow, so it needn't be nearer the real one than the gap without.", "r²SCAN+U can choose the wrong magnetic order, or give one to a crystal that really has none."], "caution": "Some of these results are doubtful; see the notes after them.", "structure": {"cell": {"a": 6.068, "c": 11.225}, "sites": [["Na", "2c", "1/3", "2/3", 0.25], ["Tl", "2b", 0, 0, 0], ["Pu", "2d", "2/3", "1/3", 0.25], ["F", "12i", 0.0173, 0.3801, 0.6476]], "relaxed_in": "r²SCAN+U (U = 1 eV on Pu)", "starting_structure": "a calculated one from the Alexandria database"}, "values": {"curie_temperature_K": null}, "ground_state": {"method": "r²SCAN+U", "program": "dft", "energy_above_hull_meV_per_atom": 86, "magnetic_order": "ferromagnetic", "kind_of_order_is_decided_in_this_method": false}, "notes_on_the_results": {"notes": ["Because of the f moments of Pu, none of the figures below is given as a value.", "They are fitted to E = −Σ J e·e over pairs of unit vectors, so a positive J favours parallel spins. There are 3 couplings, out to 9.0 Å, which take in those of longer bonds. The fit misses the energies by 0.00 meV per spin, where those energies span 0.03 meV per spin. The spins are Pu 4.0 μB, by the orders' net moments. Spin–orbit coupling is left out, and the functional describes the f moments of Pu badly, so what follows may be far from the truth.", "No coupling reaches 0.01 meV, so its spins are as good as free, and there are no values.", "The remaining notes are on the crystal's structure and ground state.", "The ground state's moments on plutonium are the spins alone, without the orbital moments that spin–orbit coupling brings. The real moments on plutonium, and their order, may be quite different, or they may vanish.", "The magnetic order is undecided, since the lowest states are too close to rank with confidence.", "The gap depends on the order: in r²SCAN+U and on the same k-points, another state, with opposed spins and no net moment, has a gap that is 0.06 eV wider.", "An order of the f orbitals strains the crystal by up to 1.8% and shifts atoms by up to 0.06 Å, which is averaged out in the structure that is given."]}, "run_times": {"this_property": ["r²SCAN+U single point, 3 runs (spin-polarised): from 87 s (18 atoms, 32 k-points) to 3.1 min (36 atoms, 16 k-points) on 4 vCPUs (Intel Xeon), summing to 6.7 min.", "r²SCAN+U single point, 7 runs (36 atoms, spin-polarised): from 25 s (15 k-points) to 93 s (16 k-points) on 16 vCPUs, summing to 6.9 min.", "Together these used 2.3 vCPU-hours."]}}